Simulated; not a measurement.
{"what": "the Zr 3d and O 1s XPS lines at a defect", "defect": "a vacancy of O", "place": "2.0 Å into the amorphous ZrO₂ from interface 1, amorphous ZrO₂ under amorphous Al₂O₃", "stack": "amorphous ZrO₂ on amorphous Al₂O₃", "model": "The clean cell has 250 atoms and is 11.0 × 11.0 Å in the plane. It repeats 12 Å of amorphous ZrO₂ and 11 Å of amorphous Al₂O₃, with no vacuum. The periodic stack has 12 Å of amorphous ZrO₂ and 11 Å of amorphous Al₂O₃, with two abrupt interfaces and no hydrogen. Both glasses were melted and quenched together, with walls to keep their cations from mixing, on the learned potential NEP89, and then annealed on the learned potential PET-MAD, while a restraint kept the layers from polarising along the normal. This one was chosen from 8 that r²SCAN relaxed, by their energies, gaps, built-in fields and odd coordinations. It was made with Hf, of which Zr then replaced all. r²SCAN aged it by keeping whichever of 294 local disturbances lowered it, and relaxed its atoms and its period at a fixed area. The glass rearranged a little on that replacement, with atoms moving by up to 1.3 Å. It is one model of many possible local structures.", "method": "XPS binding energies by ΔSCF in VASP 6.6.1, with plane waves to 420 eV and PAW potentials, in the screened hybrid HSE06, the meta-GGA r²SCAN and the GGA PBEsol, each self-consistent. A binding energy is the total energy with one core electron taken from one atom, less the ground state's, with the atoms held. The valence electrons relax about the hole. The hole is spherical and has no spin, and the other core electrons are frozen, so there are no multiplets, spin–orbit splittings, satellites or widths. The structures were relaxed beforehand in our DFT code's HSE06. The runs have the one k-point (¼, ¼, ¼). The electron leaves the cell, and the hole's periodic images are removed by this study's own solution of Komsa and Pasquarello's model, with the layers' calculated optical permittivities. That leaves a lone hole at its nearest interface, with the thick layer on each side going on for ever, and with any layer of under 8.5 Å between them as it is. No layer has free carriers. The defect has the lowest form that a search found near its site, from starts that were built by rule or proposed by learned potentials. It's named as it was built, and its bonds show what it became. Only a few of the added and near atoms have a hole. Most near ones were picked for a bond to an added atom or for the largest change of their potential in our DFT code, so they aren't typical. Each charge has the spin that a search for lower electronic states found in our DFT code, and keeps it with the hole. Of the charges that stayed at the defect, those given are up to three that HSE06 has lowest as the Fermi level crosses the gap of amorphous ZrO₂, with the one at its top, and the neutral one of a bare O vacancy. None under −4 was tried, and those over +4 only for some impurities and added protons. The defect's own images are removed by that model too, with static permittivities, and its cell is lined up with the clean stack at the far atoms. The PAW files are Al_GW, O and Zr_sv. VASP's warning from BRMIX comes once, as a charged cell's run starts from neutral atoms' densities, and is harmless there. Where mixing didn't settle, a run went on by direct minimisation, and any error from FEXCP is that first try's.", "known_errors": "Against measurements, this study's HSE06 values (r²SCAN's at metals) were off on average by 0.32 eV (28.4%) in 55 shifts of atoms at interfaces or defects (with the right sign in 50 of the 51 of 0.3 eV or more), 0.33 eV (12.1%) in 16 shifts between layers (with the right sign in 16 of the 16 of 0.3 eV or more) and 0.42 eV (42% of a typical shift of 1 eV) in 38 lines counted from another element's or from a metal's Fermi level. Our marks are 25% with nine right signs in ten for each of the first two groups, and 0.5 eV for the third. By those, the first misses. Without GeO₂'s values, whose miss led us to change Ge's PAW file, the first group was 0.29 eV (26.6%) off, and the first misses. 49 more measured values have no calculated one. A measured peak's assignment to a bonding is itself often inferred, and some were measured on another shell, as Ga's and Ge's 3d. Of the shifts in the first two groups, O's 12 were 0.50 eV (32.1%) off. As a test of the frozen core, HSE06's shifts between gas molecules were set against all-electron ΔSCF in PySCF: Zr 3d was, in one shift, 0.09 eV (4%) too large; O 1s was, on average over 15 shifts, 0.02 eV (1%) off. In r²SCAN, a cell of twice the area moved six shifts in three clean stacks by up to 0.04 eV (4% of a shift of 1 eV), and a 4 × 4 mesh of k-points by up to 0.01. A shift between two layers includes this model's interface dipole. Its error can only be judged from the band offsets, which have the functional's own error too. Over this study's defects the size checks average 0.02, 0.03 and 0.07 eV at charges 0, ±1 and ±2 (about 9, 3 and 6% of the initial-state changes), though far-reaching forms have none. At ±3 and ±4, where few have one, the correction for the defect's images averages 0.4 eV (25%). No higher charge has one, so those are the least sure. ", "notes": ["With the defect in charge +2, the defect has rebonded, and left the site at which it was built; O210 lies 1.8 Å from its own site in the clean stack; O210 has moved onto the site of O48; 12 bonds beyond the defect's own atoms have formed or broken, so the changes include a rearrangement of the stack.", "With the defect in charge −2, its electronic state is a lower one than that in which the atoms were relaxed.", "In r²SCAN and PBEsol the hole on Zr24 in charge −1 moves the unpaired electrons among the defect's atoms, which is counted in its screening, though sudden photoemission need not do that.", "The Fermi levels given are this cell's. With the changes of HSE06's energies in a cell of twice the area, another charge is the lowest over 10% of the gap, and charge 0 is never the lowest. In that cell charge +2 and −2 relaxed to other bonds, which is part of the change.", "An unpaired electron splits the lines of the atoms that it lies on, and the values are of the mean.", "No value is given where the hole moves an electron from one of the defect's orbitals to another, which sudden photoemission need not do. That is so in HSE06 and r²SCAN for Zr12 in charge −1.", "No value is given where the hole pulls an empty level under the filled ones, and draws electrons into it, which sudden photoemission need not do. That is so in PBEsol for Zr12 in charge −1.", "No value is given where the ground state's electrons don't lie as in the state that was relaxed. That is so in HSE06, r²SCAN and PBEsol for Zr24 in charge −2, O210 in charge −2, Zr12 in charge −2 and O64 in charge −2."], "conventions": "A shift is positive where the binding energy is higher, and counts from a layer's mean line in the clean stack: Zr 3d and O 1s from that of the amorphous ZrO₂. A mean line is that of the layer's regular inner atoms, with their mean initial state and the mean screening of up to three of them. A shift's initial-state part is that of the core's Kohn–Sham level in the ground state, and its final-state part is the rest, which comes from how the hole is screened. Each binding energy is calculated as a difference from the same line in a gas, and put on an absolute scale by the measured O 1s at 539.9 eV in H₂O (as given in Huang, J. Chem. Theory Comput., 20, 7990, 2024). A shift uses no measured value. The valence edge of amorphous ZrO₂ is its bulk's, at the layer's middle in the clean stack, in each functional's own bands, and a crystal's includes spin–orbit coupling. Its distance from this cell's last filled level is our DFT code's, with r²SCAN's for PBEsol. A measurement from the Fermi level is higher by that level's height over the edge. An IAO charge is an atom's charge in our DFT code's intrinsic atomic orbitals, in HSE06, without the hole. Atoms keep their numbers in the clean stack. A depth counts from the plane that divides two layers, which an interface's own atoms can lie on either side of. Interface 1 is amorphous ZrO₂ under amorphous Al₂O₃. Interface 2 is amorphous ZrO₂ over amorphous Al₂O₃. Added atoms follow the last. A change is an atom's binding energy with the defect, less its own in the clean stack. Places in Å count from the defect's centre, with z across the layers. A size check is what a cell of twice the area, relaxed again, would add to a line's initial-state part, going by the potential at that atom in our DFT code's HSE06. The values don't include it.", "mean_lines_of_the_clean_stack": [{"line": "Zr 3d", "layer": "amorphous ZrO₂", "inner_atoms": 21, "of_which_a_hole_counts_in_the_mean": 3, "shift_eV": "the zero", "Zr 3d binding energy from the valence edge of amorphous ZrO₂, less that of gaseous ZrF₄ from the vacuum, eV": {"HSE06": -11.94, "r²SCAN": -11.14, "PBEsol": -10.84}, "standard_deviation_of_their_initial_state_shifts_in_PBEsol_eV": 0.17, "slope_of_the_layer's_initial_state_shifts_along_z_in_PBEsol_eV_per_nm": -0.05, "part of the line that is screening by the other layers, in the continuum model, eV": 0.04}, {"line": "O 1s", "layer": "amorphous ZrO₂", "inner_atoms": 39, "of_which_a_hole_counts_in_the_mean": 3, "shift_eV": "the zero", "O 1s binding energy from the valence edge of amorphous ZrO₂, eV": {"HSE06": 527.23, "r²SCAN": 527.95, "PBEsol": 528.38}, "standard_deviation_of_their_initial_state_shifts_in_PBEsol_eV": 0.19, "slope_of_the_layer's_initial_state_shifts_along_z_in_PBEsol_eV_per_nm": -0.05, "part of the line that is screening by the other layers, in the continuum model, eV": 0.04}, {"line": "O 1s", "layer": "amorphous Al₂O₃", "inner_atoms": 39, "of_which_a_hole_counts_in_the_mean": 3, "shift_eV": {"HSE06": 0.86, "r²SCAN": 0.94, "PBEsol": 0.85}, "O 1s binding energy from the valence edge of amorphous ZrO₂, eV": {"HSE06": 528.09, "r²SCAN": 528.88, "PBEsol": 529.23}, "standard_deviation_of_their_initial_state_shifts_in_PBEsol_eV": 0.44, "slope_of_the_layer's_initial_state_shifts_along_z_in_PBEsol_eV_per_nm": -0.32, "part of the line that is screening by the other layers, in the continuum model, eV": -0.08}], "the_same_atoms_in_the_clean_stack": [{"atom": "Zr24", "place": "0.9 Å into the amorphous ZrO₂ from interface 1", "bonds_angstrom": {"O64": 2.039, "O106": 2.055, "O242": 2.059, "O94": 2.09, "O48": 2.132, "O238": 2.151}, "iao_charge": 1.66, "Zr 3d shift, eV": {"HSE06": 0.07, "r²SCAN": 0.07, "PBEsol": 0.06}, "parts_of_PBEsol's_shift_eV": {"initial_state": -0.11, "final_state": 0.17}}, {"atom": "O210", "place": "0.7 Å into the amorphous ZrO₂ from interface 1", "bonds_angstrom": {"Zr2": 2.042, "Zr17": 2.113, "Zr12": 2.219}, "bond_angles_degrees": [96, 109, 112], "iao_charge": -0.76, "O 1s shift, eV": {"HSE06": -0.03, "r²SCAN": -0.03, "PBEsol": -0.02}, "parts_of_PBEsol's_shift_eV": {"initial_state": -0.04, "final_state": 0.02}}, {"atom": "Zr12", "place": "2.6 Å into the amorphous ZrO₂ from interface 1", "bonds_angstrom": {"O53": 2.084, "O64": 2.114, "O104": 2.124, "O93": 2.168, "O48": 2.204, "O210": 2.219, "O54": 2.222}, "iao_charge": 1.6, "Zr 3d shift, eV": {"HSE06": 0.11, "r²SCAN": 0.12, "PBEsol": 0.11}, "parts_of_PBEsol's_shift_eV": {"initial_state": 0.09, "final_state": 0.02}}, {"atom": "O64", "place": "1.4 Å into the amorphous ZrO₂ from interface 1", "bonds_angstrom": {"Zr22": 1.993, "Zr24": 2.039, "Zr12": 2.114}, "bond_angles_degrees": [111, 117, 132], "iao_charge": -0.76, "O 1s shift, eV": {"HSE06": 0.32, "r²SCAN": 0.31, "PBEsol": 0.28}, "parts_of_PBEsol's_shift_eV": {"initial_state": 0.02, "final_state": 0.26}}], "with_the_defect": [{"charge": "+2", "net_spin_moment_mu_B": 0, "Fermi levels at which our DFT code's HSE06 has it lowest of the charges that stayed at the defect, in eV over the valence edge of amorphous ZrO₂ where that layer comes nearest, in a gap of 5.06 eV": [0.0, 4.29], "place": "1.9 Å into the amorphous ZrO₂ from interface 1", "new_bonds_angstrom": {"Zr4–O234": 2.51, "Zr19–O215": 2.23, "Zr24–O210": 2.24, "Zr31–O99": 2.43, "Zr36–O52": 2.34}, "broken_bonds_angstrom": {"Zr4–O53": 3.01, "Zr7–O52": 3.53, "Zr16–O99": 2.92, "Zr17–O210": 4.01, "Zr20–O194": 2.9, "Zr33–O215": 2.91, "Zr36–O184": 3.23, "Zr40–O50": 3.28}, "atoms_with_a_hole": [{"atom": "Zr24", "which": "2.1 Å from the defect's centre", "place": "0.8 Å into the amorphous ZrO₂ from interface 1", "bonds_angstrom": {"O242": 2.022, "O94": 2.053, "O64": 2.059, "O106": 2.09, "O238": 2.169, "O210": 2.237}, "iao_charge": 1.69, "Zr 3d shift, eV": {"HSE06": 0.7, "r²SCAN": 0.67, "PBEsol": 0.63}, "parts_of_PBEsol's_shift_eV": {"initial_state": 0.47, "final_state": 0.16}, "change_eV": {"HSE06": 0.63, "r²SCAN": 0.61, "PBEsol": 0.57}, "parts_of_PBEsol's_change_eV": {"initial_state": 0.58, "final_state": -0.01}}, {"atom": "O210", "which": "0.8 Å from the defect's centre", "place": "1.5 Å into the amorphous ZrO₂ from interface 1", "bonds_angstrom": {"Zr2": 1.98, "Zr12": 2.159, "Zr24": 2.237}, "bond_angles_degrees": [104, 126, 131], "iao_charge": -0.81, "O 1s shift, eV": {"HSE06": 0.78, "r²SCAN": 0.75, "PBEsol": 0.66}, "parts_of_PBEsol's_shift_eV": {"initial_state": 0.53, "final_state": 0.13}, "change_eV": {"HSE06": 0.8, "r²SCAN": 0.77, "PBEsol": 0.68}, "parts_of_PBEsol's_change_eV": {"initial_state": 0.56, "final_state": 0.12}}, {"atom": "Zr12", "which": "2.4 Å from the defect's centre", "place": "2.8 Å into the amorphous ZrO₂ from interface 1", "bonds_angstrom": {"O53": 2.035, "O104": 2.092, "O64": 2.115, "O93": 2.133, "O54": 2.146, "O210": 2.159}, "iao_charge": 1.63, "Zr 3d shift, eV": {"HSE06": 0.59, "r²SCAN": 0.56, "PBEsol": 0.52}, "parts_of_PBEsol's_shift_eV": {"initial_state": 0.46, "final_state": 0.06}, "change_eV": {"HSE06": 0.48, "r²SCAN": 0.44, "PBEsol": 0.41}, "parts_of_PBEsol's_change_eV": {"initial_state": 0.38, "final_state": 0.03}}, {"atom": "O64", "which": "2.6 Å from the defect's centre", "place": "1.5 Å into the amorphous ZrO₂ from interface 1", "bonds_angstrom": {"Zr22": 1.987, "Zr24": 2.059, "Zr12": 2.115}, "bond_angles_degrees": [112, 120, 128], "iao_charge": -0.76, "O 1s shift, eV": {"HSE06": 0.68, "r²SCAN": 0.65, "PBEsol": 0.59}, "parts_of_PBEsol's_shift_eV": {"initial_state": 0.36, "final_state": 0.23}, "change_eV": {"HSE06": 0.36, "r²SCAN": 0.33, "PBEsol": 0.31}, "parts_of_PBEsol's_change_eV": {"initial_state": 0.34, "final_state": -0.03}}], "near_atoms_angstrom": {"O210": [-0.57, 0.21, 0.46], "Zr24": [1.33, 1.2, 1.11], "Zr2": [-1.31, -1.57, 0.9], "Zr12": [-1.49, 1.68, -0.83], "O106": [2.36, 0.75, -0.66], "O64": [-0.06, 2.57, 0.44], "O247": [0.41, -1.97, 2.01], "O238": [2.58, -0.53, 1.49], "O54": [0.09, 2.04, -2.24], "O104": [-2.04, 0.29, -2.3], "O226": [-1.83, -2.43, -0.84], "O242": [1.06, 0.63, 3.03], "O50": [-3.33, -0.97, 0.51], "O56": [0.8, -0.01, -3.49], "Zr9": [2.16, 1.28, -2.57], "Al134": [1.71, -1.13, 2.98], "Zr29": [3.58, -1.05, -0.15]}, "PBEsol's initial-state changes of the near atoms' lines, with no hole, eV": {"O210 1s": 0.56, "Zr24 3d": 0.58, "Zr2 3d": 0.49, "Zr12 3d": 0.38, "O106 1s": 0.47, "O64 1s": 0.34, "O247 1s": 0.41, "O238 1s": 0.27, "O54 1s": 0.44, "O104 1s": 0.45, "O226 1s": 0.44, "O242 1s": 0.33, "O50 1s": 0.36, "O56 1s": 0.18, "Zr9 3d": 0.44, "Al134 2p": 0.25, "Zr29 3d": 0.2}}, {"charge": "0", "net_spin_moment_mu_B": 0, "Fermi levels at which our DFT code's HSE06 has it lowest of the charges that stayed at the defect, in eV over the valence edge of amorphous ZrO₂ where that layer comes nearest, in a gap of 5.06 eV": [4.3, 4.58], "place": "1.9 Å into the amorphous ZrO₂ from interface 1", "atoms_with_a_hole": [{"atom": "Zr24", "which": "2.1 Å from the defect's centre", "place": "0.9 Å into the amorphous ZrO₂ from interface 1", "bonds_angstrom": {"O106": 2.032, "O64": 2.037, "O242": 2.06, "O94": 2.125, "O238": 2.144}, "iao_charge": 1.37, "Zr 3d shift, eV": {"HSE06": -1.17, "r²SCAN": -1.03, "PBEsol": -0.9}, "parts_of_PBEsol's_shift_eV": {"initial_state": -0.47, "final_state": -0.43}, "change_eV": {"HSE06": -1.24, "r²SCAN": -1.1, "PBEsol": -0.96}, "parts_of_PBEsol's_change_eV": {"initial_state": -0.36, "final_state": -0.6}, "size_check_eV": 0.01}, {"atom": "O210", "which": "2.5 Å from the defect's centre", "place": "0.7 Å into the amorphous ZrO₂ from interface 1", "bonds_angstrom": {"Zr2": 2.008, "Zr17": 2.153, "Zr12": 2.189}, "bond_angles_degrees": [98, 110, 111], "iao_charge": -0.74, "O 1s shift, eV": {"HSE06": -0.02, "r²SCAN": 0.0, "PBEsol": 0.03}, "parts_of_PBEsol's_shift_eV": {"initial_state": 0.14, "final_state": -0.11}, "change_eV": {"HSE06": 0.01, "r²SCAN": 0.02, "PBEsol": 0.05}, "parts_of_PBEsol's_change_eV": {"initial_state": 0.17, "final_state": -0.12}, "size_check_eV": 0.02}, {"atom": "Zr12", "which": "2.2 Å from the defect's centre", "place": "2.6 Å into the amorphous ZrO₂ from interface 1", "bonds_angstrom": {"O64": 2.102, "O53": 2.113, "O104": 2.113, "O93": 2.174, "O210": 2.189, "O54": 2.222}, "iao_charge": 1.37, "Zr 3d shift, eV": {"HSE06": -0.99, "r²SCAN": -0.87, "PBEsol": -0.76}, "parts_of_PBEsol's_shift_eV": {"initial_state": -0.27, "final_state": -0.49}, "change_eV": {"HSE06": -1.1, "r²SCAN": -0.99, "PBEsol": -0.88}, "parts_of_PBEsol's_change_eV": {"initial_state": -0.36, "final_state": -0.52}, "size_check_eV": 0.01}, {"atom": "O64", "which": "2.5 Å from the defect's centre", "place": "1.5 Å into the amorphous ZrO₂ from interface 1", "bonds_angstrom": {"Zr22": 2.002, "Zr24": 2.037, "Zr12": 2.102}, "bond_angles_degrees": [114, 117, 129], "iao_charge": -0.74, "O 1s shift, eV": {"HSE06": 0.25, "r²SCAN": 0.25, "PBEsol": 0.23}, "parts_of_PBEsol's_shift_eV": {"initial_state": 0.08, "final_state": 0.15}, "change_eV": {"HSE06": -0.07, "r²SCAN": -0.07, "PBEsol": -0.05}, "parts_of_PBEsol's_change_eV": {"initial_state": 0.06, "final_state": -0.11}, "size_check_eV": 0.01}], "near_atoms_angstrom": {"Zr2": [-1.27, -1.23, 0.92], "Zr24": [1.54, 1.09, 1.02], "Zr12": [-1.47, 1.53, -0.65], "O64": [0.11, 2.41, 0.43], "O210": [-2.06, 0.59, 1.23], "O106": [2.51, 0.67, -0.71], "O247": [0.41, -1.94, 1.99], "O54": [0.01, 1.84, -2.28], "O104": [-1.99, 0.21, -2.22], "O226": [-1.62, -2.43, -0.71], "O238": [2.68, -0.68, 1.41], "O242": [1.24, 0.59, 3.0], "Zr9": [1.99, 1.19, -2.6], "O56": [0.7, -0.2, -3.54], "Al134": [1.8, -1.16, 2.95], "O50": [-3.49, -1.11, 0.12], "Zr29": [3.69, -1.1, -0.26]}, "PBEsol's initial-state changes of the near atoms' lines, with no hole, eV": {"Zr2 3d": 0.13, "Zr24 3d": -0.36, "Zr12 3d": -0.36, "O64 1s": 0.06, "O210 1s": 0.17, "O106 1s": 0.11, "O247 1s": 0.25, "O54 1s": 0.01, "O104 1s": 0.03, "O226 1s": 0.08, "O238 1s": -0.01, "O242 1s": -0.02, "Zr9 3d": -0.05, "O56 1s": -0.01, "Al134 2p": 0.06, "O50 1s": 0.03, "Zr29 3d": -0.03}}, {"charge": "−1", "net_spin_moment_mu_B": 1, "hirshfeld_spins_in_dft's_HSE06": {"Zr2": 0.36, "Zr12": 0.31}, "Fermi levels at which our DFT code's HSE06 has it lowest of the charges that stayed at the defect, in eV over the valence edge of amorphous ZrO₂ where that layer comes nearest, in a gap of 5.06 eV": [4.59, 4.85], "place": "1.9 Å into the amorphous ZrO₂ from interface 1", "new_bonds_angstrom": {"Zr22–O94": 2.42}, "atoms_with_a_hole": [{"atom": "Zr24", "which": "2.5 Å from the defect's centre", "place": "0.9 Å into the amorphous ZrO₂ from interface 1", "bonds_angstrom": {"O64": 2.054, "O106": 2.087, "O94": 2.11, "O242": 2.131, "O238": 2.143}, "iao_charge": 1.2, "Zr 3d shift, eV": {"HSE06": -2.11, "r²SCAN": -1.91, "PBEsol": -1.66}, "parts_of_PBEsol's_shift_eV": {"initial_state": -0.96, "final_state": -0.7}, "change_eV": {"HSE06": -2.18, "r²SCAN": -1.98, "PBEsol": -1.72}, "parts_of_PBEsol's_change_eV": {"initial_state": -0.84, "final_state": -0.88}, "size_check_eV": 0.01}, {"atom": "O210", "which": "2.4 Å from the defect's centre", "place": "0.7 Å into the amorphous ZrO₂ from interface 1", "bonds_angstrom": {"Zr2": 1.989, "Zr12": 2.169, "Zr17": 2.237}, "bond_angles_degrees": [102, 107, 108], "iao_charge": -0.75, "O 1s shift, eV": {"HSE06": -0.12, "r²SCAN": -0.13, "PBEsol": -0.11}, "parts_of_PBEsol's_shift_eV": {"initial_state": 0.07, "final_state": -0.18}, "change_eV": {"HSE06": -0.1, "r²SCAN": -0.1, "PBEsol": -0.09}, "parts_of_PBEsol's_change_eV": {"initial_state": 0.11, "final_state": -0.2}, "size_check_eV": 0.08}, {"atom": "Zr12", "which": "2.2 Å from the defect's centre", "place": "2.6 Å into the amorphous ZrO₂ from interface 1", "bonds_angstrom": {"O53": 2.087, "O64": 2.113, "O104": 2.128, "O93": 2.15, "O210": 2.169, "O54": 2.219}, "iao_charge": 1.44, "size_check_eV": 0.15}, {"atom": "O64", "which": "2.3 Å from the defect's centre", "place": "1.6 Å into the amorphous ZrO₂ from interface 1", "bonds_angstrom": {"Zr24": 2.054, "Zr22": 2.06, "Zr12": 2.113}, "bond_angles_degrees": [112, 117, 131], "iao_charge": -0.76, "O 1s shift, eV": {"HSE06": -0.03, "r²SCAN": -0.02, "PBEsol": 0.04}, "parts_of_PBEsol's_shift_eV": {"initial_state": 0.02, "final_state": 0.02}, "change_eV": {"HSE06": -0.35, "r²SCAN": -0.33, "PBEsol": -0.24}, "parts_of_PBEsol's_change_eV": {"initial_state": -0.01, "final_state": -0.23}, "size_check_eV": 0.0}], "near_atoms_angstrom": {"Zr2": [-1.29, -1.28, 0.95], "Zr12": [-1.51, 1.51, -0.65], "O64": [0.2, 2.23, 0.36], "O210": [-1.97, 0.57, 1.25], "O106": [2.27, 0.31, -0.82], "Zr24": [1.89, 1.26, 1.0], "O247": [0.47, -1.91, 1.94], "O54": [-0.04, 1.79, -2.29], "O104": [-2.07, 0.22, -2.24], "O226": [-1.66, -2.5, -0.7], "O238": [2.82, -0.63, 1.44], "O242": [1.42, 0.69, 3.0], "Zr9": [1.95, 1.17, -2.59], "Al134": [1.85, -1.08, 2.91], "O56": [0.65, -0.23, -3.56], "O50": [-3.49, -1.11, 0.16], "Zr29": [3.7, -1.15, -0.29]}, "PBEsol's initial-state changes of the near atoms' lines, with no hole, eV": {"Zr2 3d": -0.08, "Zr12 3d": -0.33, "O64 1s": -0.01, "O210 1s": 0.11, "O106 1s": -0.21, "Zr24 3d": -0.84, "O247 1s": 0.21, "O54 1s": -0.17, "O104 1s": -0.11, "O226 1s": -0.12, "O238 1s": -0.23, "O242 1s": -0.39, "Zr9 3d": -0.36, "Al134 2p": -0.09, "O56 1s": -0.16, "O50 1s": -0.06, "Zr29 3d": -0.28}}, {"charge": "−2", "net_spin_moment_mu_B": 0, "hirshfeld_spins_in_dft's_HSE06": {"Zr2": 0.12}, "Fermi levels at which our DFT code's HSE06 has it lowest of the charges that stayed at the defect, in eV over the valence edge of amorphous ZrO₂ where that layer comes nearest, in a gap of 5.06 eV": [4.86, 5.06], "place": "1.9 Å into the amorphous ZrO₂ from interface 1", "new_bonds_angstrom": {"Zr22–O94": 2.47}, "atoms_with_a_hole": [{"atom": "Zr24", "which": "2.4 Å from the defect's centre", "place": "1.0 Å into the amorphous ZrO₂ from interface 1", "bonds_angstrom": {"O64": 2.047, "O106": 2.095, "O94": 2.116, "O242": 2.141, "O238": 2.147}, "iao_charge": 1.2}, {"atom": "O210", "which": "2.5 Å from the defect's centre", "place": "0.6 Å into the amorphous ZrO₂ from interface 1", "bonds_angstrom": {"Zr2": 2.067, "Zr17": 2.119, "Zr12": 2.155}, "bond_angles_degrees": [92, 107, 115], "iao_charge": -0.75}, {"atom": "Zr12", "which": "2.1 Å from the defect's centre", "place": "2.5 Å into the amorphous ZrO₂ from interface 1", "bonds_angstrom": {"O64": 2.118, "O104": 2.142, "O210": 2.155, "O93": 2.171, "O53": 2.244, "O54": 2.272}, "iao_charge": 1.34}, {"atom": "O64", "which": "2.3 Å from the defect's centre", "place": "1.5 Å into the amorphous ZrO₂ from interface 1", "bonds_angstrom": {"Zr22": 2.037, "Zr24": 2.047, "Zr12": 2.118}, "bond_angles_degrees": [113, 122, 124], "iao_charge": -0.75}], "near_atoms_angstrom": {"Zr2": [-1.17, -1.31, 0.88], "Zr12": [-1.52, 1.35, -0.56], "O64": [0.14, 2.25, 0.4], "Zr24": [1.82, 1.23, 0.97], "O106": [2.27, 0.27, -0.83], "O210": [-2.1, 0.49, 1.32], "O247": [0.53, -1.92, 1.94], "O54": [-0.04, 1.72, -2.25], "O226": [-1.64, -2.54, -0.69], "O104": [-2.12, 0.23, -2.28], "O238": [2.83, -0.61, 1.44], "O242": [1.38, 0.68, 3.0], "Zr9": [1.95, 1.16, -2.59], "Al134": [1.87, -1.08, 2.91], "O56": [0.65, -0.25, -3.57], "O50": [-3.52, -1.12, -0.04], "Zr29": [3.69, -1.15, -0.3]}}], "agreement_of_the_functionals_on_the_changes": {"margin": 0.1, "all methods": {"on_each_atom's_sign": {"agree": 8, "disagree": 0, "too_close_to_tell": 3}, "on_each_pair's_order": {"agree": 51, "disagree": 0, "too_close_to_tell": 4}}, "r²SCAN against HSE06": {"on_each_atom's_sign": {"agree": 8, "disagree": 0, "too_close_to_tell": 3}, "on_each_pair's_order": {"agree": 53, "disagree": 0, "too_close_to_tell": 2}, "mean_difference": 0.0327, "mean_absolute_difference_as_percent_of_the_mean_size": 8.2, "mean_absolute_difference_in_changes_between_atoms_as_percent_of_their_mean_size": 8.3}, "PBEsol against HSE06": {"on_each_atom's_sign": {"agree": 8, "disagree": 0, "too_close_to_tell": 3}, "on_each_pair's_order": {"agree": 51, "disagree": 0, "too_close_to_tell": 4}, "mean_difference": 0.0764, "mean_absolute_difference_as_percent_of_the_mean_size": 19.7, "mean_absolute_difference_in_changes_between_atoms_as_percent_of_their_mean_size": 19.2}}, "median minutes for one hole on 32 CPUs, with each functional starting from the last one's orbitals": {"PBEsol": 3.7, "r²SCAN": 5.0, "HSE06": 30.9}, "run_times": ["single points of the ground state in VASP, in PBEsol, then r²SCAN, then HSE06, 5 runs (249 to 250 atoms): 2,348 to 9,819 s each on 32 vCPUs (AMD EPYC, Intel Xeon).", "single points with a core hole in VASP, in PBEsol, then r²SCAN, then HSE06, 29 runs (249 to 250 atoms): 1,366 to 7,519 s each on 32 vCPUs (AMD EPYC, Intel Xeon).", "single points with a core hole in VASP, in PBEsol, then r²SCAN (249 atoms): 1,039 s on 32 vCPUs (AMD EPYC)."]}